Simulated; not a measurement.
{"fragment": "Ir(CO)3", "formula": "IrC3O3", "covered_by": "CH3C*, 10 in the cell, or 6.2 a nm²", "face": "Ir(111)", "about": "Part of a network of reactions for the thermal atomic layer deposition of Ir on itself. The slab was cut from the crystal at rev-vdW-DF2's lattice (a = 3.859 Å), and is 11.1 Å thick, with its lowest 67% of atoms held. In rev-vdW-DF2's tests of this slab with Cl, CO and an adatom, a finer k-mesh than the energies' moved an energy of adsorption by up to 0.02 eV (1.0%), a wider cell (where the site was the same) by 0.05 eV (2.3%), and more held layers by 0.06 eV (2.9%), where the percentages are of those energies' mean size.", "method": "Plane-wave PAW DFT in our DFT code. rev-vdW-DF2 made the structures and vibrations, from starts that learned potentials proposed, and r²SCAN+rVV10, optB88-vdW and RPBE are single points on those structures. optB88-vdW is close kin to rev-vdW-DF2, so their agreement shows little. RPBE has no dispersion, so it binds large fragments too weakly, to the slab and to each other. A star marks what is adsorbed. Energies are electronic, with no zero-point energy unless they say so. PET-MAD ran with D3 dispersion. The slab is Ir150, with its lowest 100 atoms held, in a cell of 1.61 nm² by 30 Å, with a dipole correction. Its k-mesh is 2×2 shifted for structures and 3×3 shifted for energies, which are extrapolated from a Gaussian smearing of 0.2 eV. Each energy had a search for lower electronic states. rev-vdW-DF2's also tested for a magnet, and the other methods have spin only where it found one. In a bond or a structure the slab's atoms are marked (s) and the layer's (l), and z is from the slab's highest atom under the layer alone. Atoms count as bonded within 1.22 times the sum of their covalent radii plus 0.1 Å, and hollows of different stacking aren't told apart. Wavenumbers are with the slab held still, so by the reduced mass the stretch of a bond to one of its atoms is too low, by up to about half where that atom is much the lighter. The layer is held still too, so the stretch of a heavy atom's bond to one of its light atoms can be several times too low. The layer's copies are spectators, and whatever the equation names is added to them. Every structure has that same count, which stay whole on the slab but are arranged anew, and its energy is taken against the layer alone, as its own search arranged it, which needn't be the lowest way. What is added can squeeze the spectators into the rest of a small cell, which can cost more than on a wide face at this coverage. Only a metal atom that is added, bare or in a complex, may bond to spectators, and not if one of its ligands is their like. Any other bond to one counts as another species, and so as another step. Whether such a layer would form, or last at a process's temperature, isn't tested here.", "the_layer_alone_in_rev-vdW-DF2": {"copies_by_their_bonds": {"C to 3 Ir": 10}}, "known_errors": ["Against 9 binding energies of H, O and small molecules on Ru, Rh and Ir, derived from measurements, the mean absolute error was 0.33 eV (29% of the mean size) in rev-vdW-DF2, 0.49 (43%) in r²SCAN+rVV10, 0.33 (29%) in optB88-vdW and 0.29 (25%) in RPBE. In rev-vdW-DF2, all of them were too strong. RPBE's error is mostly that of NH₃ and two alkanes, which it binds too weakly or not at all. In rev-vdW-DF2, 7 differences between them of over 0.2 eV (0.61 on average) were 25% off, and 100% had the right sign. So rev-vdW-DF2 missed our pass mark (0.2 eV and 25%, with differences under 50% off and 85% right in sign). Trends between faces are barely tested. No measured case had a halogen, a precursor or a large ligand, or was on Mo or a compound.", "In all 26 whole reactions that were checked against tabulated enthalpies (of metal halides, carbonyls and RuO₄), all four methods put the way from the gaseous precursor to the film too far uphill, by a mean 1.6 to 1.9 eV a molecule (47% to 57% of the mean size). Their spread doesn't show this error, and how it's shared among the steps is unknown.", "That check is of clean faces. Among spectators only two values were checked, water's binding among O on Ru and CO's barrier to burning among O on Rh (with 0.44 of a layer, against the measured 0.5), and the mean absolute error was 0.18 eV (20% of the mean size) in rev-vdW-DF2, 0.33 (37%) in r²SCAN+rVV10, 0.18 (21%) in optB88-vdW and 0.27 (30%) in RPBE. These are too few for a pass.", "A lower arrangement may exist. A fragment that is no step's reactant has seldom had such a start.", "Of 161 random states and tops on covered faces, a search twice as long from another seed found one lower by over 0.1 eV for 29 (18%), by 1.12 eV at most, and only a higher one for 25. It found one for 1 of the 2 that had none.", "In 14 random cases with no spin in the narrower cells, VASP's r²SCAN+rVV10 gave the saddles' heights over their two ends within 0.008 eV of this program's on average (1.0% of their mean size), and 0.04 eV at worst."], "search": "The learned potential PET-MAD relaxed 73 starts, and then 32 changes to the lowest. Some were set aside, as it broke up (7 starts); two spectators came within bonding distance (3 starts). Another learned potential relaxed the lowest again. DFT relaxed 4 of the proposed structures.", "reaction": "Ir(solid) + 3 CH4(g) + 3 H2O(g) → Ir(CO)3* + 9 H2(g)", "its_energy_eV": {"covered": {"rev-vdW-DF2": 4.47, "r²SCAN+rVV10": 4.87, "optB88-vdW": 4.15, "RPBE": 6.42, "range": "2.27 eV, 46% of their mean size (0.72 eV without RPBE)", "signs": "agree"}, "clean": {"rev-vdW-DF2": 3.76, "r²SCAN+rVV10": 4.23, "optB88-vdW": 3.45, "RPBE": 4.57}}, "rise_from_the_clean_face_eV": {"rev-vdW-DF2": 0.71, "r²SCAN+rVV10": 0.64, "optB88-vdW": 0.7, "RPBE": 1.85, "range": "1.21 eV, 124% of their mean size (0.07 eV without RPBE)", "signs": "agree"}, "in_rev-vdW-DF2": {"bonded": "Ir to 4 Ir; C to 1 Ir (×2)", "bonded_on_the_clean_face": "Ir to 3 Ir; C to 1 Ir", "bonds_to_the_slab_Å": {"Ir1–Ir(s)": [2.53, 2.67, 2.92, 2.94], "C2–Ir(s)": [1.98], "C6–Ir(s)": [1.96]}, "own_bonds_Å": {"Ir1–C2": 2.11, "C2–O3": 1.19, "Ir1–C4": 1.86, "C4–O5": 1.16, "Ir1–C6": 2.11, "C6–O7": 1.2}, "bader_charge_e": -0.54, "bader_charges_e": {"Ir1": 0.39, "C2": 0.78, "O3": -1.12, "C4": 0.91, "O5": -1.12, "C6": 0.75, "O7": -1.12}, "work_function_eV": {"the_layer_alone": 3.83, "with_it": 4.39}, "wavenumbers_cm-1": "61 79 93 108 118 122 149 232 252 339 412 419 439 456 472 485 511 558 1698 1735 1950", "to_the_nearest_spectators_Å": ["O7–H(l) 2.20", "O3–H(l) 2.22", "O7–H(l) 2.35"], "structure_Å": "Ir1 0.00 0.00 1.99; C2 0.60 2.02 2.05; O3 1.02 2.60 3.01; C4 -1.08 0.30 3.47; O5 -1.73 0.59 4.39; C6 0.15 -2.10 2.18; O7 0.20 -2.73 3.20; Ir(s) 0.18 -2.35 0.24; Ir(s) -1.20 -0.06 -0.23; Ir(s) 0.29 2.22 0.11; Ir(s) 1.67 -0.11 -0.09; H(l) 0.31 -4.93 3.31; H(l) 0.32 4.69 3.22; H(l) 2.37 -3.62 3.28"}, "notes": ["Some of the clean face's values are from a cell of another width."], "run_times": ["a search for a fragment's layers with the learned potential PET-MAD (250 atoms): 7,870 s on 16 vCPUs (Intel Xeon).", "anneals by molecular dynamics, and relaxations with a learned potential, and not DFT (200 atoms): 64 s on one shared H100.", "relaxations with a learned potential, and not DFT, 2 runs (200 to 207 atoms): 1 to 2 s each on one shared H100.", "rev-vdW-DF2 relaxation of a slab in our DFT code, 8 runs (200 to 207 atoms): 262 to 1,214 s each on 16 vCPUs (AMD EPYC, Intel Xeon).", "a run of our DFT code that needed more memory, 2 runs (200 atoms): 386 to 539 s each on 16 vCPUs (Intel Xeon).", "rev-vdW-DF2 single point on a slab in our DFT code, with a search for lower electronic states, 4 runs (200 to 207 atoms): 678 to 1,108 s each on 32 vCPUs (AMD EPYC, Intel Xeon).", "a search for a fragment's poses with the learned potential PET-MAD (157 atoms): 2,681 s on 16 vCPUs (Intel Xeon).", "a search for a fragment's poses among spectators with the learned potential PET-MAD (207 atoms): 1,493 s on 16 vCPUs (Intel Xeon).", "r²SCAN+rVV10 single point on a slab in our DFT code, with a search for lower electronic states (200 atoms): 778 s on 16 vCPUs (AMD EPYC).", "optB88-vdW single point on a slab in our DFT code, with a search for lower electronic states (200 atoms): 204 s on 16 vCPUs (AMD EPYC).", "RPBE single point on a slab in our DFT code, with a search for lower electronic states (200 atoms): 227 s on 16 vCPUs (AMD EPYC).", "rev-vdW-DF2 single point on a slab in our DFT code, with a search for lower electronic states (200 atoms): 215 s on 16 vCPUs (AMD EPYC).", "rev-vdW-DF2 force constants of an adsorbate by finite differences in our DFT code, 2 runs (207 atoms): 1,679 to 2,083 s each on 16 vCPUs (AMD EPYC, Intel Xeon).", "r²SCAN+rVV10 single point on a slab in our DFT code, with a search for lower electronic states (207 atoms): 774 s on 32 vCPUs (Intel Xeon).", "optB88-vdW single point on a slab in our DFT code, with a search for lower electronic states (207 atoms): 164 s on 32 vCPUs (AMD EPYC).", "RPBE single point on a slab in our DFT code, with a search for lower electronic states (207 atoms): 230 s on 32 vCPUs (AMD EPYC)."]}